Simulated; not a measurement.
{"formula": "Al4C3", "space_group": "R-3m", "property": "point defect", "of": {"defect": "Ti on Al's site", "site": ["Al", "6c", 0, 0, 0.1301]}, "method": {"name": "HSE06 supercell at one k-point, with the atoms held where r²SCAN left them after a search in PBEsol, and corrected for its size", "program": "VASP 6.6.1, with our DFT code for the band gap and the permittivities, and pydefect 0.10.1 for the correction", "known_error": "Twenty donors' levels were 0.13 eV from measured ones on average, but the eight deeper than 0.1 eV were 0.3 off and the worst 1.2."}, "notes": ["Where Ti has a partly filled d or f shell, its levels are less sure, since its structures and spins are r²SCAN's, and a hybrid too can misplace such a shell.", "A DX centre isn't ruled out, since the search has missed that deep state of charge −1 in other such donors. Only the nearest neighbours are listed, so longer bonds may be left out.", "A shallow level's depth isn't the hybrid's own, since the model takes its mass and permittivity from the study in r²SCAN.", "The remaining notes are on the crystal's structure and ground state.", "The gap in r²SCAN is typically 20 to 30% too narrow, by our tests."], "caution": "Some of these results are doubtful; see the notes after them.", "structure": {"cell": {"a": 3.337, "c": 24.948}, "sites": [["Al", "6c", 0, 0, 0.1301], ["Al", "6c", 0, 0, 0.2935], ["C", "3a", 0, 0, 0], ["C", "6c", 0, 0, 0.2168]], "relaxed_in": "r²SCAN", "starting_structure": "a measured one from the Crystallography Open Database"}, "values": {"host_band_gap_eV": 2.16, "stable_charges": [1, 0], "further_charges_may_be_stable": true, "transition_levels": [{"charges": "+1/0", "above_valence_band_eV": 2.14, "below_conduction_band_eV": 0.02, "kind": "shallow donor"}]}, "ground_state": {"method": "r²SCAN", "program": "our DFT code", "energy_above_hull_meV_per_atom": 0, "magnetic_order": "none"}, "notes_on_the_results": {"notes": ["Charges from +1 to −1 were calculated, in a supercell of 63 atoms whose images lie 9.8 Å apart. There, at one k-point, VASP relaxed nine defect structures with PBEsol, and then, with r²SCAN, the best at each charge that the defect held. A relaxation stops, often at its first step in the second functional, once it is predicted to gain under 4 meV more in the first or 8 meV in the second, and that gain is counted. One that runs out of steps may have up to 50 meV left. The size correction (after Kumagai and Oba) uses a static permittivity of 15.3 to 17.1 by axis. Of two sites it is on the one that is lowest at a charge of +1, by 0.14 eV in PBEsol. Its other charges were started only there, and on another site its levels may differ.", "VASP then ran HSE06 on two of the defect's structures and on the perfect cell, with the atoms held. Those are the states that were stable in r²SCAN or might become so, and the hybrid hasn't tested any other charge. The valence-band top is the perfect cell's highest level, moved by r²SCAN's step from its k-point to the true top, and the gap of 2.2 eV is HSE06's by our DFT code.", "As the Fermi level rises through the gap, the defect's charge goes from +1 to 0. (+1/0) is shallow: no deeper state of its electron was found, and a hydrogen-like model with a calculated band mass of 0.36 free-electron masses binds it by roughly 0.019 eV. No negative state was found to be stable in the gap (but no starting structure put a second electron into the first one's distortion).", "Counting from the valence-band top, the study from r²SCAN's energies, in the same gap, has (+1/0) at 2.03 eV.", "At a charge of +1, it has 4 C at 1.98 to 2.07 Å, where Al had 4 C at 1.96 to 2.16 Å."]}, "run_times": {"this_property": ["Our DFT code, r²SCAN single point (7 atoms, 121 k-points): 3 s on 4 vCPUs (AMD EPYC).", "Our DFT code, HSE06 single point with band energies (7 atoms, 121 k-points, bands at 3 k-points): 17 s on 16 vCPUs (AMD EPYC).", "Our DFT code, r²SCAN single point with band energies (7 atoms, 432 k-points, bands at 4 k-points): 2 s on 4 vCPUs (AMD EPYC).", "Our DFT code, r²SCAN DFPT Γ-point phonons, permittivity and Born charges with their ground state (7 atoms, 256 k-points, 256-point k-mesh for the field's response in a reduced basis): 94 s on 16 vCPUs (Intel Xeon).", "pydefect, finite-size charge corrections, 12 runs: 2 to 3 s each on 4 vCPUs, summing to 26 s.", "Its runs, timed or not, include those on the perfect crystal, and the semilocal search for the defect's structures."]}}